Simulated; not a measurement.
{"formula": "Ta2NbTe2Se4", "space_group": "P3m1", "property": "orbital make-up of the electronic states", "method": {"name": "r²SCAN+rVV10, with Löwdin's projections of the states", "program": "our DFT code", "known_error": "In our tests on 61 crystals, our DFT code and VASP agreed within 0.05 eV on a centre and 1 point on a share nine times in ten, but another choice of orbitals often changes a share by 10 to 60% of itself, and typically moves a centre by 0.1 eV, or by 0.3 for an early metal's d and 0.7 for a metal's p."}, "notes": ["Our DFT code projects the states on free atoms' orbitals, made orthogonal by Löwdin's method, and our own script averages over energy, so counts and shares are approximate.", "A shell's centre is the mean energy of the middle 80% of its filled states, over all its element's atoms, and its marks are the means around their 10% and 90% points. Its count includes its share of the bonds, so a formally empty shell has one too.", "Energies are from the Fermi level, and states are counted down to −17 eV. A shell may have gaps between its marks, so its centre is a mean and needn't be a level. Weight in a distant band can pull a mark far out, and the centre too.", "Densities of states are of both spins, and are converged to about 5%, except beside narrow peaks and in dips. Those at the Fermi level are averaged over about 0.1 eV, so beside a steep edge they take in its tail.", "The rest of the states lies in shells that aren't named, such as most elements' outer s, or in no orbital, as between the atoms. Most metals' empty p shells aren't projected on, so their neighbours' counts and shares take in part of that weight.", "These states are calculated without spin–orbit coupling, which would split Se 4p, Ta 5d and Te 5p.", "The remaining notes are on the crystal's structure and ground state.", "r²SCAN+rVV10 can give a metal moments that are too large, or that the real one lacks, and can choose the wrong order."], "caution": "The crystal's structure or ground state is in some doubt; see the notes after the results.", "structure": {"cell": {"a": 3.519, "c": 20.756}, "sites": [["Ta", "1a", 0, 0, 0], ["Ta", "1b", "1/3", "2/3", 0.3113], ["Nb", "1a", 0, 0, 0.6412], ["Te", "1b", "1/3", "2/3", 0.5499], ["Te", "1b", "1/3", "2/3", 0.7327], ["Se", "1a", 0, 0, 0.2321], ["Se", "1a", 0, 0, 0.3907], ["Se", "1b", "1/3", "2/3", 0.0793], ["Se", "1b", "1/3", "2/3", 0.9206]], "relaxed_in": "r²SCAN+rVV10", "starting_structure": "a calculated one from the Alexandria database"}, "values": {"filled_shells": {"Ta 5d": {"electrons_per_atom": 3.8, "centre_eV": null, "lower_mark_eV": null, "upper_mark_eV": -0.5}, "Nb 4d": {"electrons_per_atom": 4.3, "centre_eV": -2.19, "lower_mark_eV": -6.8, "upper_mark_eV": -0.3}, "Te 5s": {"electrons_per_atom": 1.8, "centre_eV": -11.02, "lower_mark_eV": -12.1, "upper_mark_eV": -6.6}, "Te 5p": {"electrons_per_atom": 4.1, "centre_eV": -2.7, "lower_mark_eV": -4.8, "upper_mark_eV": -0.6}, "Se 4p": {"electrons_per_atom": 4.4, "centre_eV": -3.21, "lower_mark_eV": -5.3, "upper_mark_eV": -1.4}}, "states_at_the_fermi_level_per_eV_per_atom": 0.44, "mean_states_per_eV_per_atom_in_ranges_from_the_fermi_level": {"−1.5 to 0 eV": 0.58, "−0.3 to 0 eV": 0.5, "0 to 0.3 eV": 0.51, "0 to 1.5 eV": 0.22}, "shares_at_the_fermi_level_percent": {"Ta 5d": 46, "Nb 4d": 19, "Te 5p": 18, "Se 4p": 11, "the rest": 6}, "states_at_the_fermi_level_per_eV_per_atom_of_its_element": {"Ta 5d": 0.92, "Nb 4d": 0.77, "Te 5s": 0.003, "Te 5p": 0.35, "Se 4p": 0.11}}, "ground_state": {"method": "r²SCAN+rVV10", "program": "our DFT code", "energy_above_hull_meV_per_atom": 37, "magnetic_order": "antiferromagnetic", "kind_of_order_is_decided_in_this_method": false}, "notes_on_the_results": {"notes": ["Part of Ta 5d lies far down, among the s bands, which pull its lower mark down to −8.6 eV, and can pull its centre too, which comes out at −3.03 eV, so neither is given as a value.", "Within 1.5 eV of the Fermi level the density of states, per eV and atom and averaged over about 0.1 eV, is highest (1.02) at the lower end of that range. Within 1.5 eV of the Fermi level it is lowest (0.016) at +1.30 eV.", "The remaining notes are on the crystal's structure and ground state.", "The magnetic order is undecided, since the lowest states are too close to rank with confidence."]}, "run_times": {"this_property": ["Our DFT code, r²SCAN+rVV10 single point with density of states (18 atoms, 432 k-points, 1,323-point k-mesh for the density of states, spin-polarised): 4.7 min on 16 vCPUs (AMD EPYC)."]}}